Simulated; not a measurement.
{"property": "adsorption energy", "adsorbate": "NbCl5", "adsorbate_name": "niobium pentachloride", "adsorbate_formula": "Cl5Nb", "surface": "bare NiAl(110)", "series": ["Adsorption of the compounds MCl5 on bare NiAl(110), changing the central atom M", "Adsorption of NbCl5 on bare silicides and aluminides, changing the compound"], "definition": "The energy of the slab with one adsorbate, less those of the relaxed clean slab and the free adsorbate, so that a negative one means binding. It has no zero-point, thermal or spin–orbit term.", "method": "Plane-wave PAW DFT, with a dipole correction and Gaussian smearing of 0.2 eV, extrapolated to none. r²SCAN+rVV10 relaxed the slabs at a cutoff of 570 eV with a shifted 2×2 mesh, and their energies are single points with a Γ-centred 3×3 mesh. rev-vdW-DF2 and vdW-DF2 each relaxed the lowest structure and its references again, with no search of its own (so a looser form may be lower in it) and with the slab scaled to its own lattice, at 510 eV (570 for vdW-DF2). The free adsorbate is in a box, at Γ with 0.01 eV of smearing. The DFT code's cutoffs are the middle of a smooth edge, and its single points have its search for lower electronic states. Its runs with the adsorbate are spin-polarised, with a free moment.", "slab": "The slab was cut from the bulk crystal, with 4 atomic layers. The lowest 2 are held at the bulk's places. Its cell has 32 Ni and 32 Al, and one adsorbate on one side, which is 1.08 per nm².", "search": "The learned potential PET-MAD with D3 and another learned potential proposed poses from 208 starts and 48 further moves. DFT took a few steps in 10 trials, and went on to relax 3. The search was for the whole molecule, and didn't look for its reactions, whose products may lie much lower. Starts were put in contact, so a barrier may lie between the gas and a structure here.", "known_errors": "Against 16 measured energies of NH₃ and small organic molecules on Cu, Ag, Au and Pt, r²SCAN+rVV10 failed our check. It missed them by 0.22 eV on average (31% of their mean), always binding too strongly, and changes between like cases by 0.22 eV (42%). The other methods' errors in the energies were 11% in rev-vdW-DF2, 34% in vdW-DF2 and 55% in RPBE (4 cases). None of those adsorbates had Cl or Nb. Against the RPA on its own structures, on Cu, Ru, Mo and TiN, r²SCAN+rVV10 bound molecules more strongly by 0.42 eV on average (44%, in 38 cases), and atoms and radicals by 0.45 eV (12%, in 17). rev-vdW-DF2 did so by 21% and 13%. In 70 random cases, two searches that were at least as thorough as this one differed by over 0.05 eV in five (by up to 1.2 eV, or about 50%), and in a sixth only one of them found a minimum with the molecule whole. So a lower structure is missed in a few per cent or more. In 25 cases, 1.3 to 2 times the area moved the energy by 0.02 eV on average (1%), and 0.19 at most. On ten metallic faces two more held layers moved CO's and O's energies by 0.06 eV on average (2%), and by 0.13 at most.", "adsorption_energy_eV": {"r²SCAN+rVV10": -2.26, "rev-vdW-DF2": -1.99, "vdW-DF2": -1.17}, "agreement": "The 3 functionals agree on the sign. They span 1.09 eV, or 48% of r²SCAN+rVV10's value.", "log10_of_the_desorption_rate_per_s": {"about": "Only an estimate, which takes the binding energy for the barrier. Its prefactor of 1e16 per second is assumed, and could be off by two or three powers of ten. Each 0.1 eV of error in the energy is about another, and r²SCAN+rVV10 mostly binds too strongly, so the true rate is probably higher, and may lie outside the range. A reaction may come first.", "150 °C": {"r²SCAN+rVV10": -11, "range_over_the_functionals": [-11, 2]}, "300 °C": {"r²SCAN+rVV10": -4, "range_over_the_functionals": [-4, 6]}}, "in_r²SCAN+rVV10": {"geometry": {"about": "A bond here is a distance within 0.4 Å of the sum of two covalent radii, or 0.3 Å with H.", "binding": "Its Nb is bonded to 1 Ni of the surface; 4 of its Cl are each bonded to 1 Al of the surface.", "bonds_to_the_surface": {"adsorbate Nb (which had bonds to 5 Cl) to surface Ni": {"ang": [2.47], "bond_index_ICOBI": [0.53]}, "adsorbate Cl (which had bonds to 1 Nb) to surface Al": {"ang": [2.32, 2.32, 2.32, 2.32], "bond_index_ICOBI": [0.52, 0.52, 0.52, 0.52]}}, "height_of_its_lowest_Nb_over_the_outermost_Al_and_Ni_ang": 2.38, "its_most_changed_bonds_free_and_adsorbed_ang": {"Nb–Cl": [[2.272, 2.532], [2.273, 2.532], [2.324, 2.531], [2.324, 2.531]]}, "largest_move_in_the_slab_but_for_H_ang": {"Al": 0.15}, "shortest_distance_to_its_periodic_images_ang": 4.92}, "parts_of_the_energy_eV": {"straining_the_slab": 0.32, "straining_the_adsorbate": 2.69, "between_its_periodic_images_without_the_slab": -0.01, "joining_the_two_in_those_shapes": -5.26}, "rVV10's_term_within_the_whole_eV": -0.66, "bader_charges_e": {"net_on_the_adsorbate's_atoms": -1.64, "at_its_closest_bonds_before_and_after": {"adsorbate Nb (which had bonds to 5 Cl)": [2.41, 1.9], "surface Ni": [-1.81, -2.25], "adsorbate Cl (which had bonds to 1 Nb)": [-0.47, -0.75], "surface Al": [1.51, 1.85]}}, "dipole_of_the_free_adsorbate_debye": 0.01, "work_function_clean_and_covered_eV": [4.87, 5.71], "d_band_centre_of_the_clean_site_from_the_fermi_level_eV": {"Ni": -1.65}, "moments_muB": {"free_adsorbate": 0.0, "clean_slab": 0.0, "slab_with_the_adsorbate": 1.16, "of_which_on_the_adsorbate_by_hirshfeld": 1.05}, "vibrations": {"about": "Harmonic and unscaled. The slab is fixed but for atoms bonded to the adsorbate (unless 6.5 or more times as heavy as their partner), so some modes are partly the slab's. The zero-point change is with all of it fixed. The adsorbed list has only modes with over 12% of their kinetic energy on the adsorbate, so it may lack the Nb–Ni and Al–Cl stretching against the surface, in which mostly the slab's lighter atom moves. Modes against the surface are rough, and those under 100 cm⁻¹ aren't listed.", "free_per_cm": [433, 431, 396, 392, 320, 182, 182, 176, 147, 147], "adsorbed_per_cm": [361, 339, 333, 330, 320, 231, 230, 223, 221, 214, 184, 182, 163, 143, 138, 127, 116, 104], "change_of_zero_point_energy_on_adsorption_eV": 0.0}, "other_relaxed_structures": [{"binding": "Its Nb is bonded to 2 Al and 2 Ni of the surface; 1 of its Cl is bonded to 1 Ni of the surface; 3 of its Cl are each bonded to 1 Al of the surface.", "closest_bonds": ["adsorbate Nb (which had bonds to 5 Cl) to surface Ni, 2.46 Å", "adsorbate Cl (which had bonds to 1 Nb) to surface Ni, 2.31 Å"], "spin": "Unlike the main structure, this one was calculated without spin, and wasn't tested for a magnetic state.", "energy_from_the_same_zero_eV": -1.92}, {"binding": "It is split into Cl3Nb (bonded to the surface's Ni) and 2 × Cl (bonded to the surface's Al and Ni). Within the adsorbate 2 Nb–Cl bonds opened.", "spin": "Unlike the main structure, this one was calculated without spin, and wasn't tested for a magnetic state.", "energy_from_the_same_zero_eV": -2.07}], "structure": {"about": "In Å, from the slab's nearest atom, with z along the outward normal.", "cell_ang": [[11.43, 0.0, 0.0], [-5.715, 8.082, 0.0], [0.0, 0.0, 27.0]], "adsorbate": ["Nb -1.44 -2.03 2.14", "Cl 0.26 -0.16 2.30", "Cl -1.43 -2.03 4.48", "Cl -3.13 -3.90 2.30", "Cl 0.31 -3.85 2.29", "Cl -3.18 -0.21 2.29"], "nearest_atoms_of_the_slab": ["Al 0.00 0.00 0.00", "Al -2.87 -4.06 0.00", "Al 0.00 -4.06 -0.01", "Al -2.87 0.00 -0.01", "Ni -1.44 -2.03 -0.33", "Ni -4.34 -2.03 -0.40", "Ni 1.47 -2.03 -0.40", "Al -5.76 0.00 -0.18", "Al 2.89 -4.06 -0.18", "Al 2.89 0.00 -0.18", "Al -5.76 -4.06 -0.18", "Ni 1.42 2.01 -0.40", "Ni 1.42 -6.07 -0.40", "Ni -1.44 2.01 -0.40", "Ni -1.44 -6.06 -0.40"]}}, "as_the_other_functionals_relaxed_it": {"rev-vdW-DF2": {"lattice_longer_by_percent": 0.8, "bond_from_its_Nb_to_Ni_ang": 2.45}, "vdW-DF2": {"lattice_longer_by_percent": 2.8, "bond_from_its_Nb_to_Ni_ang": 2.56}}, "orbital_levels_from_the_vacuum_eV": {"about": "An empty level within 1.2 eV of the vacuum is left out.", "r²SCAN+rVV10": {"free_adsorbate": {"highest_filled": -8.13, "lowest_empty": -4.95}}}, "runs_below": "They are those on the slab with its adsorbate, and any that ran out of memory. The references' had like inputs, and are left out with their warnings. The first steps were stopped after six on purpose, which the DFT code can call a failure.", "run_times": ["relaxations with a learned potential, and not DFT (70 atoms): 19 s on one shared H100.", "search for poses with the learned potential PET-MAD-S 1.6.0 and D3 (70 atoms): 598 s on 16 vCPUs (AMD EPYC).", "r²SCAN+rVV10 first steps from several poses in the DFT code, 3 runs (70 atoms): 296 to 1,487 s each on 8 vCPUs (AMD EPYC, Intel Xeon).", "r²SCAN+rVV10 relaxation, 3 runs (70 atoms): 123 to 241 s each on 8 vCPUs (AMD EPYC, Intel Xeon).", "r²SCAN+rVV10 forces at displaced structures, for vibrations, in the DFT code, 2 runs (70 atoms): 2,125 to 14,011 s each on 8 vCPUs (AMD EPYC, Intel Xeon).", "r²SCAN+rVV10 single point, 2 runs (70 atoms): 1,128 to 1,539 s each on 16 vCPUs (Intel Xeon).", "r²SCAN+rVV10 single point, 2 runs (70 atoms): 261 to 327 s each on 8 vCPUs (AMD EPYC).", "rev-vdW-DF2 relaxation (70 atoms): 167 s on 8 vCPUs (AMD EPYC).", "rev-vdW-DF2 single point (70 atoms): 152 s on 16 vCPUs (AMD EPYC).", "vdW-DF2 relaxation (70 atoms): 148 s on 8 vCPUs (AMD EPYC).", "vdW-DF2 single point (70 atoms): 276 s on 16 vCPUs (AMD EPYC)."]}